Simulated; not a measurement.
{"formula": "Tl3Sr2PaS6", "space_group": "C2/m", "property": "relaxed structure and formation energy", "method": {"name": "r²SCAN+rVV10", "program": "dft", "known_error": "On compounds of Pa to Cm in our tests, with or without rVV10, it missed over 50 measured formation enthalpies by 0.07 to 0.08 eV per atom and 147 volumes by 2.2% on average. Its competing phases and elements may have used any of our builds. Put on one zero, their energies agreed within 0.13 meV per atom in nine of ten, but about one magnetic run in fifty ended in another state."}, "notes": ["A learned potential took the relaxation's first steps, and DFT finished it. No distortion of lower symmetry was looked for, except any that an order of spins or orbitals brings, so the crystal may be unstable against one.", "The values with spin–orbit coupling rest on a further run, with no atom moved. All the others leave it out. With Pa to Cm we haven't tested the coupling's effect on the formation energy against measurement, and it can differ much between functionals and between programs.", "The hull is built from a list of measured and predicted phases of these elements, in the same method. Most of those were relaxed by a learned potential and then loosely by DFT, which in a few left the potential's cell as it was.", "In our tests the cohesive energies of Th to Cm missed by up to 1 eV per atom.", "Without spin–orbit coupling, which lowers free atoms of Tl, Pb, Bi and Po, the cohesive energy is too high.", "A label such as Tl1 counts that element's sites, in the structure's order.", "Our list of phases has no other structure of this formula, so none was compared.", "Few compounds of Pa have been made, so a missing competing phase is likelier than usual.", "Protactinium has no stable isotope, so this crystal is radioactive.", "The gap in r²SCAN+rVV10 is typically 20 to 30% too narrow, by our tests.", "With spin–orbit coupling a gap in r²SCAN+rVV10 is usually too narrow, so it needn't be nearer the real one than the gap without."], "values": {"formation_energy_eV_per_atom": -1.572, "energy_above_hull_meV_per_atom": 0, "cohesive_energy_eV_per_atom": 4.59, "band_gap_eV": 1.81, "gap_is_direct": false, "least_direct_gap_eV": 1.9, "density_g_per_cm3": 5.98, "volume_Å3_per_atom": 28.03, "magnetic_order": "none", "formation_energy_with_spin_orbit_eV_per_atom": -1.539, "band_gap_with_spin_orbit_eV": 1.69, "least_direct_gap_with_spin_orbit_eV": 1.69, "dimensions_of_bonding": 3, "is_polar": false, "nearest_neighbours_Å": {"Pa–S": 2.65, "Sr–S": 2.96, "Tl–S": 3.14}, "neighbours": {"Tl1": "6 S (4 at 3.17 and 2 at 3.38 Å) [TlS₆ octahedron, angles 73 to 107°]", "Tl2": "6 S (2 at 3.14, 2 at 3.16 and 2 at 3.42 Å) [TlS₆ octahedron, angles 74 to 101°]", "Sr": "6 S (2 at 2.96, 2 at 2.98 and 2 at 3.00 Å) [SrS₆ octahedron, angles 78 to 97°]", "Pa": "6 S (4 at 2.65 and 2 at 2.69 Å) [PaS₆ octahedron]", "S1": "1 Pa at 2.69 Å, 2 Sr at 3.00 Å and 3 Tl (2 at 3.14 and 1 at 3.38 Å)", "S2": "1 Pa at 2.65 Å, 2 Sr at 2.96 and 2.98 Å and 3 Tl (1 at 3.16, 1 at 3.17 and 1 at 3.42 Å)"}, "lowest_mixture_of_other_formulas": [{"formula": "Tl3PaS4", "space_group": "Cmmm", "share_of_atoms": 0.667, "formation_energy_eV_per_atom": -1.038, "structure_is_from": "OQMD"}, {"formula": "SrS", "space_group": "Fm-3m", "share_of_atoms": 0.333, "formation_energy_eV_per_atom": -2.489, "structure_is_from": "the Materials Project"}], "energy_above_that_mixture_meV_per_atom": -50}, "structure": {"cell": {"a": 7.303, "b": 12.575, "c": 7.701, "beta": 107.99}, "sites": [["Tl", "2a", 0, 0, 0], ["Tl", "4g", 0, 0.3307, 0], ["Sr", "4h", 0, 0.1659, 0.5], ["Pa", "2d", 0, 0.5, 0.5], ["S", "4i", 0.2718, 0, 0.7153], ["S", "8j", 0.2182, 0.3504, 0.7048]], "relaxed_in": "r²SCAN+rVV10", "before_relaxation": {"source": "a calculated one from the Alexandria database", "space_group": "C2/m", "cell": {"a": 7.378, "b": 12.735, "c": 7.798, "beta": 108.05}, "sites": [["Tl", "2a", 0, 0, 0], ["Tl", "4g", 0, 0.3338, 0], ["Sr", "4h", 0, 0.1664, 0.5], ["Pa", "2d", 0, 0.5, 0.5], ["S", "4i", 0.2714, 0, 0.7111], ["S", "8j", 0.2169, 0.3512, 0.7025]]}}, "notes_on_the_results": {"notes": ["Through its 6 S, each Tl shares edges with 6 Tl, 4 Sr and 2 Pa, and corners with 4 Sr and 2 Pa. Through its 6 S, Sr shares edges with 6 Tl, 3 Sr and 3 Pa, and corners with 6 Tl. Through its 6 S, Pa shares edges with 6 Tl and 6 Sr, and corners with 6 Tl.", "The formation energy is relative to hcp Tl, fcc Sr (ferromagnetic in r²SCAN+rVV10, unlike the real metal; the moments lower that metal by about 8 meV per Sr atom), tetragonal Pa and orthorhombic S₈.", "The relaxed crystal is itself among the listed phases, one from Alexandria.", "No moments survive from a start with parallel spins.", "The band gap is indirect, from the zone-boundary point k = (0, 0, 0.5) to the zone-boundary point k = (0, 1, 0.5). The least direct gap lies at the zone-boundary point k = (0, 0, 0.5). Here k is in the reciprocal axes of the conventional cell."]}, "run_times": {"relaxation_and_ground_state": ["The learned potential PET-MAD, first guess at the structure, which DFT may not use (12 atoms): 20 s on 4 vCPUs (AMD EPYC).", "r²SCAN+rVV10 single point, 2 runs (12 atoms, 3×3×3 k-mesh): 11 s and 15 s (spin-polarised) on 4 vCPUs (AMD EPYC).", "r²SCAN+rVV10 relaxation, 2 runs (12 atoms): 9 s (5×5×5 k-mesh, 2 steps) and 14 s (3×3×3 k-mesh, 7 steps) on 16 vCPUs (AMD EPYC).", "r²SCAN+rVV10 single point with band energies, 2 runs (12 atoms, 30 k-points): 8 s (bands at 39 k-points) and 13 s (bands at 77 k-points) on 16 vCPUs (AMD EPYC).", "r²SCAN+rVV10+SOC single point with band energies, 2 runs (12 atoms, 3×3×3 k-mesh): 9 s (bands at 9 k-points) and 10 s (with a search for the band edges over many further k-points) on 16 vCPUs (AMD EPYC).", "Together these used 20 vCPU-minutes."]}}